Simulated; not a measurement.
{"formula": "TeS2O8", "space_group": "C2/m", "property": "orbital make-up of the electronic states", "method": {"name": "r²SCAN+rVV10, with Löwdin's projections of the states", "program": "our DFT code", "known_error": "In our tests on 61 crystals, our DFT code and VASP agreed within 0.05 eV on a centre and 1 point on a share nine times in ten, but another choice of orbitals often changes a share by 10 to 60% of itself, and typically moves a centre by 0.1 eV, or by 0.3 for an early metal's d and 0.7 for a metal's p."}, "notes": ["Our DFT code projects the states on free atoms' orbitals, made orthogonal by Löwdin's method, and our own script averages over energy, so counts and shares are approximate.", "A shell's centre is the mean energy of the middle 80% of its filled states, over all its element's atoms, and its marks are the means around their 10% and 90% points. Its count includes its share of the bonds, so a formally empty shell has one too.", "What a shell has below the lowest energy that is counted, as in the 2s bands of N, O and F, is left out, so its count can be short.", "Energies are from the valence-band top, and states are counted down to −12 eV, or −17 for Te 5s. A shell may have gaps between its marks, so its centre is a mean and needn't be a level. Weight in a distant band can pull a mark far out, and the centre too.", "The shares of the highest filled and the lowest empty state are means over any states that are degenerate with them. Those within 0.3 eV can differ, since a flatter band nearby can outweigh that state.", "The rest of the states lies in shells that aren't named, such as most elements' outer s, or in no orbital, as between the atoms.", "These states are calculated without spin–orbit coupling, which would split Te 5p.", "The remaining notes are on the crystal's structure and ground state.", "The gap in r²SCAN+rVV10 is typically 20 to 30% too narrow, by our tests."], "values": {"filled_shells": {"Te 5s": {"electrons_per_atom": 1.8, "centre_eV": -8.85, "lower_mark_eV": -12.6, "upper_mark_eV": -0.4}, "Te 5p": {"electrons_per_atom": 1.7, "centre_eV": -5.74, "lower_mark_eV": -9.5, "upper_mark_eV": -1.8}, "S 3p": {"electrons_per_atom": 1.2, "centre_eV": -6.21, "lower_mark_eV": -7.6, "upper_mark_eV": -3.3}, "O 2p": {"electrons_per_atom": 4.8, "centre_eV": -3.03, "lower_mark_eV": -7.1, "upper_mark_eV": -0.6}}, "shares_within_0.3_eV_of_the_valence_band_top_percent": {"O 2p": 84, "Te 5s": 12, "the rest": 3}, "shares_within_0.3_eV_of_the_conduction_band_bottom_percent": {"Te 5p": 62, "O 2p": 22, "S 3p": 7, "the rest": 9}, "shares_of_the_highest_filled_state_percent": {"O 2p": 86, "Te 5s": 11, "the rest": 3}, "shares_of_the_lowest_empty_state_percent": {"Te 5p": 63, "O 2p": 21, "S 3p": 8, "the rest": 9}}, "structure": {"cell": {"a": 9.919, "b": 6.118, "c": 4.952, "beta": 103.39}, "sites": [["Te", "2a", 0, 0, 0], ["S", "4i", 0.2023, 0, 0.6743], ["O", "4i", 0.1683, 0, 0.3615], ["O", "4i", 0.349, 0, 0.7748], ["O", "8j", 0.1292, 0.1923, 0.7712]], "relaxed_in": "r²SCAN+rVV10", "starting_structure": "a calculated one from the Alexandria database"}, "ground_state": {"method": "r²SCAN+rVV10", "program": "our DFT code", "energy_above_hull_meV_per_atom": 100, "magnetic_order": "none"}, "run_times": {"this_property": ["Our DFT code, r²SCAN+rVV10 single point with density of states (11 atoms, 5×5×5 k-mesh, 1,452-point k-mesh for the density of states): 20 s on 16 vCPUs (AMD EPYC)."]}}